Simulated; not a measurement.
{"film": "Mo", "face": "Mo(321)", "precursor": "Mo(N(CH3)2)4", "co_reactants": ["N2H4"], "about": "A calculated cycle of thermal atomic layer deposition (ALD), in growth on one face of the film itself, so it says nothing of nucleation on another material. Its values are calculated, and use a measurement only where they say so. The precursor and the process may never have been tried, and volatility wasn't calculated. * marks an adsorbed species, (g) a gas and (s) a solid. Formulas show which atoms are joined, and no multiple bonds.", "caveat": "In rev-vdW-DF2's tests of this slab with Cl, CO and an adatom, a finer k-mesh than the energies' moved an energy of adsorption by up to 0.02 eV (0.9%), a wider cell (where the site was the same) by 0.010 eV (0.5%), and more held layers by 0.007 eV (0.4%), where the percentages are of those energies' mean size.", "series": ["Thermal ALD on Mo(321) with N2H4, in which the metal's precursor changes", "Thermal ALD on Mo(321) from Mo(N(CH3)2)4, in which the co-reactant changes", "Thermal ALD from Mo(N(CH3)2)4 and N2H4, in which the film or its face changes"], "conditions": "Mo(N(CH3)2)4 at 10 Pa for 2 s, then N2H4 at 100 Pa for 10 s, each followed by 5 s in vacuum.", "method": {"slab": "The slab was cut from the crystal at rev-vdW-DF2's lattice (a = 3.149 Å), and is 8.2 Å thick, with its lowest 45% of atoms held. It has narrow (110) terraces, between close-packed steps.", "dft": "Plane-wave PAW DFT in our DFT code. Each adsorbed fragment and each step was calculated alone on a slab about 11 to 14 Å wide. Learned potentials proposed poses and paths, and rev-vdW-DF2 gave the structures and the adsorbates' harmonic vibrations. r²SCAN+rVV10, optB88-vdW and RPBE are single points on those. optB88-vdW is close kin to rev-vdW-DF2, so their agreement shows little. RPBE has no dispersion, and can leave a molecule unbound on those structures, which acts as a false barrier to its landing, so its kinetics means little for bulky precursors.", "network": "The steps were listed by rule: the loss of each ligand, the scissions of small fragments, chosen transfers of H and of ligands, and the ways to volatile products. A step outside that list may be faster. A metal complex or silane that any of our cycles doses is taken only in the pose in which it lands, even where a step makes it on the face. Some have a form that is lower by 0.2 to about 2 eV, so such a step can be far too slow. A larger ligand breaks down only by the one or two routes that a rough search with the learned potential PET-MAD found easiest, and takes H in one order. That choice matters: for one Ru precursor, adding other cycles' carbon fragments cut the growth 7 to 600 times, and the precursor's own deposition thousands of times.", "rates": "Harmonic transition-state theory, on the adsorbates' own modes less a saddle's lowest, with those under 50 cm⁻¹ raised to that, and ideal gases with their full entropy. There's no tunnelling, and equivalent paths count once. Diffusion and a molecule's landing in its adsorbed state are assumed to have no barrier. An atom joins or leaves a solid, with no barrier, as a bare adatom. On a flat face a lone one usually lies well above the solid, so the last ligand may leave more easily at a real step or island. A metal atom can also do so with one of the face's O, as at a kink, and in a further run with one halogen. Either can give etching, which may or may not be real. Where DFT's layers of a compound film's own elements, or of Al or Zn, gather into islands, atoms also pass straight between those and the solids, which can speed etching as well as growth, though a step's values are a lone adatom's. Other atoms first have to leave theirs.", "simulation": "Our own mean-field rate equations, with 15 sites a nm² and nothing fitted to measurements, ran from the clean face for up to 100 cycles. Residues can go on building up for thousands, so even a growth that isn't marked as still changing may later fall, or stop. By-products never return, one with a metal, Si or B but no C or H leaves no faster than its vapour pressure in that functional allows (where it isn't also a reactant, and the calculated solids and 100 Pa of O2 can make it up; RPBE's is often many powers of ten above the others', and can give false etching), and the face keeps its structure. In a cycle, residues stay on top and block the face, and a solid that their chemical potentials favour is only noted. The precursor was also run by itself, on the steps that all its cycles on this face share, and once more with its metal's carbides, nitrides, oxides and phosphides free to grow and one atomic layer of the film within reach. Any carbon of its own can also become graphite, with no barrier, in a third such run, and in no other. In those three its own O, and its N except on a nitride, are crowded as its other fragments are. No other solid has a surface of its own, so the model can miss the growth of an oxide that ends a real window. The cycles ended sooner only where they repeated exactly, or were very slow to integrate. Any others are marked as still changing if their deposit varied by over 5% plus 0.005 atoms a nm² in the last 30, unless they swing. A swing's mean can depend on the time steps. Bare foreign adatoms that are under 1e-20 a site name no solid, unless the face also holds islands of them, or bare carbon chains.", "crowding": "A fragment's binding weakens as in DFT's layers of it, or of one with the same two or more atoms other than H, and steeply beyond the densest, which a small cell can make too sharp for a large ligand. Any other, and NH3, is raised by the layer's spreading pressure times its van der Waals footprint, and if it's volatile by at most its binding. Any attraction in DFT's layers is left out, unless single atoms gather into islands. A gas with a calculated vapour pressure counts as volatile above 1e-4 Pa, a sharp switch that can itself start or stop the growth. Only this cycle's own layers lend their curves, so another cycle on this face may crowd the same fragment differently. A molecule that may lie on top of the layer takes almost no room, so one that evaporates slowly can pile up past a layer. A metal complex's saddle is raised as its reactants are, and any other by the mean of its two sides. There are no hydrogen bonds between unlike species, so NH3 and H2O are hindered too much. In 5678 of our rev-vdW-DF2 calculations of a fragment or a saddle in a layer of another, made after this rule was chosen, the mean rise was 0.52 eV, and 0.80 eV by this rule, whose mean error was 0.50 eV (77% of the rises' mean size). 40% of those layers were of O, CO, Cl or F, and 75% on pure metals. A full layer can jam, since a step's products need their whole size in it, which can give a false lack of growth. Growth can be very sensitive to those sizes: making one residue 7% smaller cut one cycle's a hundredfold, and giving fragments that differ only in H their own sizes, in place of one, moved some onsets by over 200 K, in several functionals alike. The model also assumes that H crowds only H, that bare metal atoms crowd only each other, that a co-reactant's own O, N, halogen, Si, B, Al or Zn species crowd only each other (but for O beside a halide or oxide precursor), and that all the rest crowd each other. In DFT's layers those groups do crowd each other. The assumption stands in for a real layer's defects and for reactions on top of it, so the groups' amounts can add up to more than a real face holds. One further run has a single group. Where a layer was calculated in two cells, and its lone fragment binds more strongly in the wider one than in the narrower, that gain is left out, as is any smaller repulsion."}, "checks_against_measurements": ["This model missed our pass mark against published processes (70% of each outcome right, and temperatures within 50 K, better than guessing their median and 75% in order). So did an earlier version, whose cases guided its changes. It ran at its own doses, on flat faces, and is fitted to no case, but wasn't built blind to any. Growth counted, self-limited or not, at any temperature that the paper tried, unless one foreign solid stayed favoured. The figures are rev-vdW-DF2's. Its new cases are too few for a pass. Of 6 processes that grew the metal, it grew it in 3, but all of those are just old cases with one more dose. In 6 that grew an oxide or a nitride, it grew no metal, but nothing else either. For 7 precursors, its temperatures of decomposition were a mean 219 K from the published ones (42% of the absolute temperature; +162 K with its sign), or 120 K (23%; +40 K) if their carbon can become graphite, against 85 K for guessing their median. Many of the published ones are only upper bounds, and one is disputed. On the old cases, which are no test of the changes, it grew the metal in 19 of the 24 that did (RPBE in 4, and rev-vdW-DF2 in 2 if every adsorbate crowds every other), and wrongly in 3 of the 11 that didn't. It was off by 78 K (16%; +58 K) in 18 lowest reported temperatures of growth, against 47 K for guessing, and by 267 K (50%; +255 K) in 8 of decomposition, or 126 K (24%; +37 K) with graphite, against 86 K. Temperatures outside 50 to 650 °C count as those ends, and without graphite 9 of the 15 precursors didn't decompose below 650 °C. Most of the processes that grew the metal burn the ligands of Ru, Rh or Ir, and none confirms the model's growth from a chloride, or of a silicide or an aluminide.", "Against the tabulated enthalpies of 26 whole reactions of 12 precursors (halides, carbonyls and RuO₄), for each molecule of precursor, the mean absolute error was 1.57 eV (47% of the mean size) in rev-vdW-DF2, 1.59 (47%) in r²SCAN+rVV10, 1.94 (57%) in optB88-vdW and 1.76 (52%) in RPBE. Every one was too far uphill in every method, so the methods' spread doesn't show this error. VASP repeated three of them in all but RPBE, and was a further 0.05 to 0.36 eV uphill (2% to 13% of the error). In rev-vdW-DF2, 93 differences between them of over 0.3 eV (5.1 on average) were 15% off, and 95% had the right sign. So rev-vdW-DF2 missed our pass mark (0.5 eV and 15%). For 3 that burn two precursors' ligands, the mean absolute error was 5.53 eV (8.9% of the mean size) in rev-vdW-DF2, 4.46 (7.1%) in r²SCAN+rVV10, 5.67 (9.1%) in optB88-vdW and 4.88 (7.8%) in RPBE. So rev-vdW-DF2 missed our pass mark (the same).", "Against 15 barriers of small molecules on Ru, Rh, Ir and NiAl, derived from measurements (three are those of functionals that match molecular beams, one of them RPBE), the mean absolute error was 0.41 eV (46% of the mean size) in rev-vdW-DF2, 0.50 (55%) in r²SCAN+rVV10, 0.35 (39%) in optB88-vdW and 0.16 (18%) in RPBE. On average rev-vdW-DF2 put the 7 from the gas 0.56 eV (77%) too low, the 5 splittings on the surface 0.29 eV (31%) too low and the 3 recombinations 0.28 eV (22%) too high. In rev-vdW-DF2, 29 differences between them of over 0.2 eV (0.87 on average) were 58% off, and 86% had the right sign. So rev-vdW-DF2 missed our pass mark (0.2 eV and 25%, with differences under 50% off and 85% right in sign). RPBE met it. Trends between faces are barely tested. No measured case had a halogen, a precursor or a large ligand, or was on Mo or a silicide.", "Against 9 binding energies of H, O and small molecules on Ru, Rh and Ir, derived from measurements, the mean absolute error was 0.33 eV (29% of the mean size) in rev-vdW-DF2, 0.49 (43%) in r²SCAN+rVV10, 0.33 (29%) in optB88-vdW and 0.29 (25%) in RPBE. In rev-vdW-DF2, all of them were too strong. RPBE's error is mostly that of NH₃ and two alkanes, which it binds too weakly or not at all. In rev-vdW-DF2, 7 differences between them of over 0.2 eV (0.61 on average) were 25% off, and 100% had the right sign. So rev-vdW-DF2 missed our pass mark (0.2 eV and 25%, with differences under 50% off and 85% right in sign). Trends between faces are barely tested. No measured case had a halogen, a precursor or a large ligand, or was on Mo or a compound."], "this_network": {"fragments": 52, "steps": {"with a saddle": 91, "with no saddle on their lowest proposed path": 1, "with an estimated top": 1}, "layers": 12}, "how_steps_are_given": "Each functional's list is the reaction energy and the barrier (electronic, in eV), and log10 of the rate constant per second at 200, 300 and 400 °C. All are for the bare face, and count from reactants that lie apart, so crowding changes them. A rate is the constant times each reactant's coverage, and a landing's is for one site at its dose's pressure. The bonds and the prefactor are rev-vdW-DF2's, and the prefactor goes with the electronic barrier at 300 °C. The lists of fastest steps rank only scissions, chosen transfers and desorption, and not additions or most other reverse steps, which may be faster.", "cycle": {"simulation": "rev-vdW-DF2's at 500 °C", "outcome": "self-limited growth, with solid MoC favoured", "its last cycle's balance for each Mo atom, to two figures, without traces but with side reactions, which an endless supply of gas can make huge": "Mo(N(CH3)2)4(g) + 310000 N2H4(g) → Mo(s) + 0.57 CH3NCH2(g) + 6.9 HCN(g) + 630000 H2(g) + 310000 N2(g)", "route": "One closed route along that cycle's net flows, for one unit of Mo. Others run beside it, so its net reaction needn't be the balance.", "net": {"reaction": "Mo(N(CH3)2)4(g) + 2 N2H4(g) → Mo(s) + 8 HCN(g) + 12 H2(g)", "electronic energy, and free energy at 200, 300 and 400 °C with each gas at 1 bar, in eV": {"rev-vdW-DF2": [12.69, -1.47, -3.79, -6.13], "r²SCAN+rVV10": [14.35, 0.18, -2.13, -4.48], "optB88-vdW": [12.18, -1.99, -4.3, -6.65], "RPBE": [10.65, -3.52, -5.83, -8.18]}, "agreement": "The functionals agree on the sign at 300 °C, where they differ by up to 3.70 eV, or 92% of its mean size.", "by_other_methods": {"about": "Enthalpy at 298 K, partly from measurement. The gases and the solid's free atoms are in each method, in Gaussians, with rev-vdW-DF2's vibrations. The atoms condense by their elements' measured enthalpies of sublimation (CRC Handbook, 2000), and a compound forms from its elements in rev-vdW-DF2. It has no spin–orbit coupling, whose lowering of a heavy atom would put deposition further downhill. No rate or simulation uses it. Against the tabulated enthalpies of 12 reductions of gaseous halides and oxides by H₂, the mean absolute error was 0.46 eV (20% of the mean size) in ωB97M-V, 0.55 (23%) in ωB97M(2) and 0.35 (15%) in CCSD(T). So ωB97M-V missed our pass mark (0.5 eV and 15%). On the 26 reactions by which the slabs' methods were checked, the mean absolute error was 0.72 eV (21% of the mean size) in ωB97M-V, 0.85 (25%) in ωB97M(2) and 0.32 (9.4%) in CCSD(T). On the 3 that burn ligands, the mean absolute error was 1.68 eV (2.7% of the mean size) in ωB97M-V, 1.68 (2.7%) in ωB97M(2) and 0.32 (2.1%) in CCSD(T) (on the 1 that gave a value). No scored case had Rh or Ir.", "enthalpy_at_25_°C_eV": {"CCSD(T)": 7.53, "ωB97M-V": 8.6, "ωB97M(2)": 8.26}}}, "doses": [{"dose": "Mo(N(CH3)2)4", "sum": "Mo(N(CH3)2)4(g) → Mo(s) + 12 H2(g) + 8 C* + 4 N*", "steps": [{"step": "Mo(N(CH3)2)4(g) → Mo(N(CH3)2)4*", "rev-vdW-DF2": [-4.31, 0.0, 3.7, 3.6, 3.6], "r²SCAN+rVV10": [-4.8, 0.0, 3.7, 3.6, 3.6], "optB88-vdW": [-4.26, 0.0, 3.7, 3.6, 3.6], "RPBE": [-0.95, 0.0, 3.7, 2.9, 1.7]}, {"step": "Mo(N(CH3)2)4* → Mo(N(CH3)2)3* + N(CH3)2*", "note": "Its lowest proposed path had no saddle. Any further barrier is the height of a pose on that path over the lowest one.", "rev-vdW-DF2": [-2.25, 0.08, 11.8, 12.0, 12.0], "r²SCAN+rVV10": [-2.41, 0.04, 12.2, 12.3, 12.3], "optB88-vdW": [-2.2, 0.1, 11.6, 11.8, 11.9], "RPBE": [-2.38, 0.15, 11.1, 11.4, 11.5], "log10_prefactor": 12.7}, {"step": "Mo(N(CH3)2)3* → Mo(N(CH3)2)2* + N(CH3)2*", "rev-vdW-DF2": [-1.23, 0.03, 12.6, 12.7, 12.7], "r²SCAN+rVV10": [-1.22, 0.02, 12.6, 12.7, 12.7], "optB88-vdW": [-1.25, 0.02, 12.7, 12.7, 12.7], "RPBE": [-1.6, 0.0, 13.0, 13.1, 13.1], "bonds_at_the_saddle": "Mo–N 2.71 Å", "log10_prefactor": 12.9}, {"step": "Mo(N(CH3)2)2* → Mo(N(CH3)2)* + N(CH3)2*", "rev-vdW-DF2": [-0.42, 0.38, 8.5, 9.2, 9.7], "r²SCAN+rVV10": [-0.48, 0.39, 8.4, 9.2, 9.7], "optB88-vdW": [-0.43, 0.37, 8.6, 9.3, 9.8], "RPBE": [-0.8, 0.37, 8.6, 9.3, 9.8], "bonds_at_the_saddle": "Mo–N 2.56 Å", "log10_prefactor": 12.6}, {"step": "Mo(N(CH3)2)* → Mo* + N(CH3)2*", "rev-vdW-DF2": [-0.37, 0.35, 9.1, 9.7, 10.2], "r²SCAN+rVV10": [-0.36, 0.35, 9.0, 9.7, 10.1], "optB88-vdW": [-0.38, 0.35, 9.0, 9.7, 10.2], "RPBE": [-0.37, 0.43, 8.3, 9.0, 9.6], "bonds_at_the_saddle": "Mo–N 2.53 Å", "log10_prefactor": 12.8}, {"step": "N(CH3)2* → CH3NCH2* + H*", "times": "4", "rev-vdW-DF2": [-0.34, 0.49, 8.8, 9.5, 10.0], "r²SCAN+rVV10": [-0.45, 0.48, 9.0, 9.6, 10.1], "optB88-vdW": [-0.24, 0.56, 8.0, 8.9, 9.5], "RPBE": [-0.16, 0.57, 7.9, 8.8, 9.4], "bonds_at_the_saddle": "C–H 1.56 Å", "log10_prefactor": 13.8}, {"step": "CH3NCH2* → CH3NCH* + H*", "times": "4", "rev-vdW-DF2": [-0.47, 0.46, 9.3, 10.0, 10.5], "r²SCAN+rVV10": [-0.57, 0.52, 8.7, 9.5, 10.1], "optB88-vdW": [-0.45, 0.49, 9.1, 9.8, 10.3], "RPBE": [-0.41, 0.46, 9.4, 10.1, 10.6], "bonds_at_the_saddle": "C–H 1.51 Å", "log10_prefactor": 14.1}, {"step": "CH3NCH* → CH3NC* + H*", "times": "4", "rev-vdW-DF2": [-0.43, 0.51, 9.2, 9.9, 10.5], "r²SCAN+rVV10": [-0.47, 0.58, 8.6, 9.4, 10.0], "optB88-vdW": [-0.44, 0.56, 8.7, 9.5, 10.1], "RPBE": [-0.43, 0.58, 8.5, 9.3, 10.0], "bonds_at_the_saddle": "C–H 1.48 Å", "log10_prefactor": 14.4}, {"step": "CH3NC* → CH3N* + C*", "times": "4", "rev-vdW-DF2": [-0.62, 0.8, 4.9, 6.3, 7.3], "r²SCAN+rVV10": [-0.72, 0.84, 4.5, 6.0, 7.1], "optB88-vdW": [-0.63, 0.8, 4.9, 6.3, 7.3], "RPBE": [-0.6, 0.84, 4.5, 6.0, 7.1], "bonds_at_the_saddle": "C–N 1.98 Å", "log10_prefactor": 13.4}, {"step": "CH3N* → CH2N* + H*", "times": "4", "rev-vdW-DF2": [-0.59, 0.46, 8.6, 9.2, 9.7], "r²SCAN+rVV10": [-0.7, 0.48, 8.4, 9.1, 9.5], "optB88-vdW": [-0.48, 0.54, 7.8, 8.5, 9.1], "RPBE": [-0.28, 0.62, 6.9, 7.8, 8.4], "bonds_at_the_saddle": "C–H 1.59 Å", "log10_prefactor": 13.3}, {"step": "CH2N* → HCN* + H*", "times": "4", "rev-vdW-DF2": [-0.39, 0.65, 7.8, 8.8, 9.5], "r²SCAN+rVV10": [-0.5, 0.7, 7.2, 8.3, 9.1], "optB88-vdW": [-0.4, 0.72, 7.1, 8.2, 9.0], "RPBE": [-0.55, 0.71, 7.2, 8.3, 9.1], "bonds_at_the_saddle": "C–H 1.57 Å", "log10_prefactor": 14.5}, {"step": "HCN* → CN* + H*", "times": "4", "rev-vdW-DF2": [-0.42, 0.55, 9.0, 9.8, 10.3], "r²SCAN+rVV10": [-0.51, 0.55, 9.0, 9.8, 10.3], "optB88-vdW": [-0.43, 0.61, 8.3, 9.2, 9.9], "RPBE": [-0.35, 0.68, 7.5, 8.6, 9.3], "bonds_at_the_saddle": "C–H 1.46 Å", "log10_prefactor": 14.6}, {"step": "CN* → C* + N*", "times": "4", "rev-vdW-DF2": [-0.22, 1.1, 1.3, 3.3, 4.7], "r²SCAN+rVV10": [-0.23, 1.22, 0.1, 2.3, 3.9], "optB88-vdW": [-0.23, 1.1, 1.4, 3.4, 4.8], "RPBE": [-0.24, 1.14, 1.0, 3.0, 4.5], "bonds_at_the_saddle": "C–N 2.05 Å", "log10_prefactor": 13.0}, {"step": "2 H* → H2*", "times": "12", "rev-vdW-DF2": [1.09, 1.13, 1.6, 3.8, 5.3], "r²SCAN+rVV10": [1.22, 1.23, 0.1, 2.6, 4.3], "optB88-vdW": [1.1, 1.15, 1.4, 3.6, 5.1], "RPBE": [1.1, 1.13, 1.5, 3.7, 5.2], "bonds_at_the_saddle": "H–H 1.11 Å", "log10_prefactor": 13.7}, {"step": "H2* → H2(g)", "times": "12", "rev-vdW-DF2": [0.44, 0.44, 10.3, 11.0, 11.5], "r²SCAN+rVV10": [0.57, 0.57, 8.9, 9.9, 10.5], "optB88-vdW": [0.41, 0.41, 10.6, 11.3, 11.8], "RPBE": [0.27, 0.27, 12.1, 12.5, 12.8], "log10_prefactor": 14.9}, {"step": "Mo* → Mo(s)", "reaction_energy_eV": {"rev-vdW-DF2": -0.52, "r²SCAN+rVV10": -0.58, "optB88-vdW": -0.5, "RPBE": -0.5}}]}, {"dose": "N2H4", "sum": "2 N2H4(g) + 8 C* + 4 N* → 8 HCN(g)", "steps": [{"step": "N2H4(g) → N2H4*", "times": "2", "rev-vdW-DF2": [-1.87, 0.0, 5.2, 5.1, 5.1], "r²SCAN+rVV10": [-2.05, 0.0, 5.2, 5.1, 5.1], "optB88-vdW": [-1.85, 0.0, 5.2, 5.1, 5.1], "RPBE": [-1.14, 0.0, 5.2, 5.1, 5.1]}, {"step": "N2H4* → 2 NH2*", "times": "2", "rev-vdW-DF2": [-3.47, 0.15, 12.5, 12.8, 12.9], "r²SCAN+rVV10": [-3.73, 0.21, 12.0, 12.3, 12.5], "optB88-vdW": [-3.52, 0.12, 12.9, 13.0, 13.1], "RPBE": [-3.5, 0.12, 12.9, 13.1, 13.1], "bonds_at_the_saddle": "N–N 1.69 Å", "log10_prefactor": 14.1}, {"step": "NH2* + N* → 2 NH*", "times": "4", "rev-vdW-DF2": [-0.14, 0.76, 6.1, 7.2, 8.0], "r²SCAN+rVV10": [-0.17, 0.86, 5.0, 6.4, 7.3], "optB88-vdW": [-0.11, 0.8, 5.6, 6.9, 7.7], "RPBE": [0.01, 0.96, 3.9, 5.5, 6.5], "bonds_at_the_saddle": "N–H 1.29 Å, H–N 1.35 Å", "log10_prefactor": 13.9}, {"step": "NH* + C* → CNH*", "times": "8", "rev-vdW-DF2": [0.77, 1.54, -3.3, -0.4, 1.6], "r²SCAN+rVV10": [0.87, 1.67, -4.7, -1.6, 0.6], "optB88-vdW": [0.77, 1.57, -3.6, -0.7, 1.4], "RPBE": [0.73, 1.6, -3.9, -0.9, 1.1], "bonds_at_the_saddle": "C–N 1.99 Å", "log10_prefactor": 13.1}, {"step": "CNH* → CN* + H*", "times": "8", "rev-vdW-DF2": [-0.81, 1.01, 4.2, 5.8, 6.9], "r²SCAN+rVV10": [-0.95, 1.01, 4.2, 5.8, 6.9], "optB88-vdW": [-0.81, 1.1, 3.2, 5.0, 6.2], "RPBE": [-0.77, 1.11, 3.1, 4.9, 6.2], "bonds_at_the_saddle": "N–H 1.35 Å", "log10_prefactor": 14.7}, {"step": "CN* + H* → HCN*", "times": "8", "rev-vdW-DF2": [0.42, 0.97, 2.9, 4.7, 5.9], "r²SCAN+rVV10": [0.51, 1.06, 1.9, 3.9, 5.2], "optB88-vdW": [0.43, 1.03, 2.2, 4.1, 5.4], "RPBE": [0.35, 1.03, 2.2, 4.1, 5.4], "bonds_at_the_saddle": "C–H 1.46 Å", "log10_prefactor": 13.2}, {"step": "HCN* → HCN(g)", "times": "8", "rev-vdW-DF2": [3.2, 3.2, -16.6, -10.7, -6.6], "r²SCAN+rVV10": [3.5, 3.5, -19.8, -13.4, -8.9], "optB88-vdW": [3.05, 3.05, -15.0, -9.4, -5.5], "RPBE": [2.45, 2.45, -8.6, -4.1, -1.0], "log10_prefactor": 17.4}]}]}, "competing_reactions": {"fastest_steps_of_each_reactant_and_ligand": {"Mo(N(CH3)2)4*": [{"step": "Mo(N(CH3)2)4* → Mo(N(CH3)2)3* + N(CH3)2*", "values": "as above"}, {"step": "Mo(N(CH3)2)4* → Mo(CH3NCH2)(N(CH3)2)3* + H*", "rev-vdW-DF2": [-0.79, 0.48, 9.2, 9.8, 10.4], "r²SCAN+rVV10": [-0.91, 0.54, 8.6, 9.4, 10.0], "optB88-vdW": [-0.81, 0.52, 8.8, 9.5, 10.1], "RPBE": [-1.17, 0.57, 8.2, 9.1, 9.7], "bonds_at_the_saddle": "C–H 1.45 Å", "log10_prefactor": 14.1}, {"step": "Mo(N(CH3)2)4* + H* → Mo(N(CH3)2)3* + HN(CH3)2*", "note": "Its top isn't a converged saddle, but is held where a learned potential's was.", "rev-vdW-DF2": [-1.05, 0.9, 3.3, 5.0, 6.2], "r²SCAN+rVV10": [-1.07, 1.05, 1.8, 3.8, 5.2], "optB88-vdW": [-0.99, 0.86, 3.8, 5.4, 6.6], "RPBE": [-1.29, 0.81, 4.3, 5.8, 6.9], "log10_prefactor": 13.0}, {"step": "Mo(N(CH3)2)4* → Mo(N(CH3)2)4(g)", "rev-vdW-DF2": [4.31, 4.31, -23.7, -15.8, -10.2], "r²SCAN+rVV10": [4.8, 4.8, -28.9, -20.0, -13.8], "optB88-vdW": [4.26, 4.26, -23.2, -15.3, -9.8], "RPBE": [0.95, 0.95, 12.1, 13.1, 13.1], "log10_prefactor": 22.2}], "N2H4*": [{"step": "N2H4* → 2 NH2*", "values": "as above"}, {"step": "N2H4* → NH2NH* + H*", "rev-vdW-DF2": [-1.14, 0.6, 8.3, 9.1, 9.7], "r²SCAN+rVV10": [-1.24, 0.65, 7.8, 8.7, 9.3], "optB88-vdW": [-1.15, 0.66, 7.7, 8.6, 9.2], "RPBE": [-1.03, 0.81, 6.0, 7.2, 8.1], "bonds_at_the_saddle": "N–H 1.36 Å", "log10_prefactor": 14.3}, {"step": "N(CH3)2* + N2H4* → HN(CH3)2* + NH2NH*", "rev-vdW-DF2": [0.07, 1.14, 1.6, 3.4, 4.8], "r²SCAN+rVV10": [0.1, 1.26, 0.3, 2.4, 3.9], "optB88-vdW": [0.06, 1.12, 1.8, 3.6, 4.9], "RPBE": [0.06, 1.39, -1.1, 1.3, 2.9], "bonds_at_the_saddle": "N–H 1.20 Å, N–H 1.46 Å", "log10_prefactor": 13.5}, {"step": "N2H4* → N2H4(g)", "rev-vdW-DF2": [1.87, 1.87, -2.3, 1.0, 3.3], "r²SCAN+rVV10": [2.05, 2.05, -4.2, -0.6, 1.9], "optB88-vdW": [1.85, 1.85, -2.1, 1.1, 3.4], "RPBE": [1.14, 1.14, 5.5, 7.5, 8.8], "log10_prefactor": 17.4}], "N(CH3)2*": [{"step": "N(CH3)2* → CH3NCH2* + H*", "values": "as above"}, {"step": "N(CH3)2* + N2H4* → HN(CH3)2* + NH2NH*", "values": "as above"}]}, "the_precursor_alone": {"about": "One dose and purge of the precursor on the clean face at 400 °C, in rev-vdW-DF2's simulation.", "gases_given_off_less_taken_up_per_nm2": {"H2(g)": 13, "N2(g)": 1.8, "Mo(N(CH3)2)4(g)": -1.1, "CH3NCH2(g)": 0.16}, "left_on_each_nm2": {"C*": 6.6, "C2*": 1.0, "N*": 0.73}, "one_of_its_routes": "Mo(N(CH3)2)4(g) → Mo(s) + 12 H2(g) + 2 N2(g) + 8 C*", "steps": [{"step": "Mo(N(CH3)2)4(g) → Mo(N(CH3)2)4*", "values": "as above"}, {"step": "Mo(N(CH3)2)4* → Mo(N(CH3)2)3* + N(CH3)2*", "values": "as above"}, {"step": "Mo(N(CH3)2)3* → Mo(N(CH3)2)2* + N(CH3)2*", "values": "as above"}, {"step": "Mo(N(CH3)2)2* → Mo(N(CH3)2)* + N(CH3)2*", "values": "as above"}, {"step": "Mo(N(CH3)2)* → Mo* + N(CH3)2*", "values": "as above"}, {"step": "N(CH3)2* → CH3NCH2* + H*", "times": "4", "values": "as above"}, {"step": "CH3NCH2* → CH3NCH* + H*", "times": "4", "values": "as above"}, {"step": "CH3NCH* → CH3NC* + H*", "times": "4", "values": "as above"}, {"step": "CH3NC* → CH3N* + C*", "times": "4", "values": "as above"}, {"step": "CH3N* → CH2N* + H*", "times": "4", "values": "as above"}, {"step": "CH2N* → HCN* + H*", "times": "4", "values": "as above"}, {"step": "HCN* → CN* + H*", "times": "4", "values": "as above"}, {"step": "CN* → C* + N*", "times": "4", "values": "as above"}, {"step": "2 H* → H2*", "times": "12", "values": "as above"}, {"step": "H2* → H2(g)", "times": "12", "values": "as above"}, {"step": "2 N* → N2*", "times": "2", "rev-vdW-DF2": [1.49, 1.7, -5.1, -2.0, 0.3], "r²SCAN+rVV10": [1.68, 1.91, -7.3, -3.8, -1.3], "optB88-vdW": [1.53, 1.74, -5.5, -2.3, 0.0], "RPBE": [1.61, 1.84, -6.6, -3.2, -0.8], "bonds_at_the_saddle": "N–N 1.72 Å", "log10_prefactor": 13.0}, {"step": "N2* → N2(g)", "times": "2", "rev-vdW-DF2": [1.91, 1.91, -3.3, 0.2, 2.6], "r²SCAN+rVV10": [2.03, 2.03, -4.6, -0.9, 1.7], "optB88-vdW": [1.79, 1.79, -2.1, 1.2, 3.5], "RPBE": [0.99, 0.99, 6.4, 8.2, 9.5], "log10_prefactor": 17.0}, {"step": "Mo* → Mo(s)", "values": "as above"}]}, "by_thermodynamics": {"about": "Each reactant's most favourable overall reaction by itself or with the film, whatever its rate, among the calculated solids and this network's gases, by rev-vdW-DF2's free energy at 300 °C.", "Mo(N(CH3)2)4": {"reaction": "23 Mo(s) + Mo(N(CH3)2)4(g) → 8 Mo2C(s) + 4 Mo2N(s) + 12 H2(g)", "electronic energy, and free energy at 200, 300 and 400 °C with each gas at 1 bar, in eV": {"rev-vdW-DF2": [-6.61, -15.47, -16.73, -18.03], "r²SCAN+rVV10": [-4.98, -13.84, -15.09, -16.4], "optB88-vdW": [-6.14, -14.99, -16.25, -17.55], "RPBE": [-2.38, -11.24, -12.49, -13.79]}, "agreement": "The functionals agree on the sign at 300 °C, where they differ by up to 4.24 eV, or 28% of its mean size."}, "N2H4": {"reaction": "4 Mo(s) + N2H4(g) → 2 Mo2N(s) + 2 H2(g)", "electronic energy, and free energy at 200, 300 and 400 °C with each gas at 1 bar, in eV": {"rev-vdW-DF2": [-2.49, -3.43, -3.52, -3.62], "r²SCAN+rVV10": [-2.29, -3.23, -3.32, -3.42], "optB88-vdW": [-2.59, -3.53, -3.63, -3.73], "RPBE": [-1.28, -2.22, -2.32, -2.42]}, "agreement": "The functionals agree on the sign at 300 °C, where they differ by up to 1.31 eV, or 41% of its mean size."}}, "decomposition_in_the_gas": {"method": "Single points in Gaussian bases in our DFT code, on PBE0-D3(BJ) structures, for the single steps that a search with the learned potential OrbMol-v2 found likeliest. Saddles have transition-state theory's rates, and bonds that break without one a ceiling, from rejoining at every collision. The rates are for 10 Pa of the vapour in 100 Pa of N2, and are forward ones alone, so less is lost where the products rejoin. Surfaces, chains and routes of several steps aren't counted, and can be far faster. Against 5 measured rates of silanes' and aluminium alkyls' eliminations at high pressure, the rates were off by a mean factor of 18.1 in ωB97M-V, 19.8 in PBE0-D3(BJ) and 86.0 in r²SCAN-D4. As free-energy barriers, in ωB97M-V, 8 differences between them of over 0.2 eV (0.68 on average) were 29% off, and 100% had the right sign. So ωB97M-V missed our pass mark (tenfold, with differences under 50% off and 85% right in sign). No transition metal's rate was checked, nor the slowing at low pressure. These rates aren't in the simulation.", "Mo(N(CH3)2)4": {"fastest_at_400_°C": "Mo(N(CH3)2)4 → Mo(N(CH3)2)3(CH3N) + CH3", "log10 of a ceiling on the calculated channels' forward rate per second at 200, 300 and 400 °C": {"ωB97M-V": [-1.0, 2.5, 5.1], "PBE0-D3(BJ)": [0.7, 4.1, 6.2], "r²SCAN-D4": [4.8, 6.6, 6.8], "ωB97M(2)": [0.7, 4.1, 6.2]}}, "N2H4": {"fastest_at_400_°C": "N2H4 → 2 NH2", "doubts": ["The total lacks N2H4 → NHNH + H2, which has no rate but may be faster."], "log10 of a ceiling on the calculated channels' forward rate per second at 200, 300 and 400 °C": {"ωB97M-V": [-16.7, -11.6, -8.0], "PBE0-D3(BJ)": [-16.1, -11.1, -7.6], "r²SCAN-D4": [-13.5, -9.0, -5.9], "ωB97M(2)": [-16.8, -11.7, -8.1], "CCSD(T)": [-15.6, -10.7, -7.3]}}}}, "simulated_growth": {"about": "Simulated every 25 °C. Growth is the metal's atoms a nm² in the last cycle, and counts from 0.15. It's unlimited, as in chemical vapour deposition, if it's over 30 or if a dose of the precursor by itself still deposits over a quarter as much after 200 to 1,900 s of it, on the shared steps, which lack any traps or routes that this cycle's add. That deposit may then still be changing, by tenfold or more. What one reactant deposits otherwise is named at about that share, and etching is a net loss of the metal. Such rates assume an endless supply of gas. Self-limited growth needn't be saturated, since the cycle may clear the residues that stop a reactant by itself. A window is where growth is self-limited, the metal's share of the deposit is within 9 at.% of the film's, the precursor doesn't go on depositing with its residues, and no foreign solid is named. One is named only if it's favoured at the end of every dose (in unlimited growth, of the precursor's), among the elements and the incomplete set of compounds, nearly all binary, that were calculated. The face also has to hold over one atom a nm² of each of its foreign elements, even if only in whole ligands, so a solid may be favoured within a window too. Of several, the one that gains most for each of its atoms is named, though another may be more stable. All four functionals put every checked deposition from a halide, a carbonyl or RuO4 too far uphill, by about half of its enthalpy's mean size, so a lack of growth, or etching, may be false even where they agree.", "doubt": "In the model all sites are alike, and each fragment and top has the best place that was found, so on this face every site can act as the step's edge, and the terraces have no paths of their own. The precursor's carbon has no sink in the model's main runs, so any that stays shuts the face, and limits the growth by assumption. A lack of deposition by the precursor alone, or a window's upper end, is therefore no sign that it's stable. In the other limit, if its carbon can also become graphite with no barrier, which may be too easy, the precursor alone first goes on depositing at 300 °C in rev-vdW-DF2. Only bare C atoms and chains become graphite, so any other fragments can jam the face, and delay that by over 100 K. Near or below the simulated amounts of C* and N*, DFT's layers rebuild the face or react, so their saturation is unsure, and a real face may go on reacting.", "rev-vdW-DF2": {"outcomes": {"50 to 225 °C": "no growth of Mo, with solid C favoured", "250 to 475 °C": "no growth of Mo, with solid MoC favoured", "500 to 575 °C": "self-limited growth, with solid MoC favoured", "600 to 650 °C": "self-limited growth, with solid Mo2C favoured"}, "°C": [100, 150, 200, 250, 300, 350, 400], "Mo in a cycle": [0, 0, 0, 0, 0.0073, 0.022, 0.051], "Mo from the precursor alone, with no sink for its carbon": [0, 0, 0, 0, 0.0058, 0, 0], "Mo from the precursor alone, if its residues can form solids, and its carbon graphite, with no barrier": [0, 0, 0, 0.085, 0.35, 1.7, 6.3], "C left in broken ligands by its first dose": [8.8, 8.4, 7.7, 7.0, 6.6, 7.2, 8.6], "at_400_°C_where_the_cycles_give_no_growth": {"left_on_each_nm2": {"N*": 7.5, "C*": 6.3, "C2*": 1.7}, "most_limiting_step": "HCN* → HCN(g), in the dose and purge of N2H4. Its barrier on the bare face is 3.20 eV. Made ten times faster both ways, it raises the growth a few cycles later from 0.051 to 0.17, the most of 37 tried that pile up no residue. Over the last 20 of 200 more cycles the mean growth is 0.17 with that haste, and 0.051 without."}}, "r²SCAN+rVV10": {"outcomes": {"50 to 275 °C": "no growth of Mo, with solid C favoured", "300 to 500 °C": "no growth of Mo, with solid MoC favoured", "525 to 650 °C": "self-limited growth, with solid MoC favoured"}, "°C": [100, 150, 200, 250, 300, 350, 400], "Mo in a cycle": [0, 0, 0, 0, 0, 0, 0.035], "Mo from the precursor alone, with no sink for its carbon": [0, 0, 0, 0, 0, 0, 0], "Mo from the precursor alone, if its residues can form solids, and its carbon graphite, with no barrier": [0, 0, 0.0085, 0.013, 0.19, 0.8, 3.7], "C left in broken ligands by its first dose": [9.2, 9.1, 8.7, 7.8, 7.3, 6.9, 8.0], "at_400_°C_where_the_cycles_give_no_growth": {"left_on_each_nm2": {"N*": 7.7, "C2*": 3.7, "C*": 3.0}, "most_limiting_step": "HCN* → HCN(g), in the dose and purge of N2H4. Its barrier on the bare face is 3.50 eV. Made ten times faster both ways, it raises the growth a few cycles later from 0.035 to 0.12, the most of 38 tried that pile up no residue. Over the last 20 of 200 more cycles the mean growth is 0.12 with that haste, and 0.035 without."}}, "optB88-vdW": {"outcomes": {"50 to 375 °C": "no growth of Mo, with solid C favoured", "400 to 425 °C": "no growth of Mo, with solid MoC favoured", "450 to 550 °C": "self-limited growth, with solid MoC favoured", "575 to 650 °C": "self-limited growth, with solid Mo2C favoured"}, "°C": [100, 150, 200, 250, 300, 350, 400], "Mo in a cycle": [0, 0, 0, 0, 0.022, 0.044, 0.093], "Mo from the precursor alone, with no sink for its carbon": [0, 0, 0, 0, 0.016, 0.0066, 0], "Mo from the precursor alone, if its residues can form solids, and its carbon graphite, with no barrier": [0, 0.0097, 0, 0.044, 0.21, 1.2, 5.7], "C left in broken ligands by its first dose": [8.6, 8.3, 7.6, 6.7, 6.5, 6.7, 8.0], "at_400_°C_where_the_cycles_give_no_growth": {"left_on_each_nm2": {"N*": 7.4, "C*": 7.2, "C2*": 1.1}, "most_limiting_step": "HCN* → HCN(g), in the dose and purge of N2H4. Its barrier on the bare face is 3.05 eV. Made ten times faster both ways, it raises the growth a few cycles later from 0.093 to 0.25, the most of 38 tried that pile up no residue. Over the last 20 of 200 more cycles the mean growth is 0.25 with that haste, and 0.093 without."}}, "RPBE": {"outcomes": {"50 to 125 °C": "no growth of Mo, with solid Mo2C favoured", "150 to 175 °C": "no growth of Mo, with solid C favoured", "200 to 650 °C": "no growth of Mo, with solid Mo2C favoured"}, "°C": [100, 150, 200, 250, 300, 350, 400], "Mo in a cycle": [0, 0, 0, 0, 0, 0, 0], "Mo from the precursor alone, with no sink for its carbon": [0, 0, 0, 0, 0, 0, 0], "Mo from the precursor alone, if its residues can form solids, and its carbon graphite, with no barrier": [0, 0, 0, 0, 0, 0, 0], "C left in broken ligands by its first dose": [5.4, 5.2, 4.9, 4.8, 4.6, 4.5, 4.4], "at_400_°C_where_the_cycles_give_no_growth": {"left_on_each_nm2": {"C*": 8.0, "N*": 5.4, "C2*": 0.53}, "most_limiting_step": "None was found within a few cycles, but making HCN* → HCN(g) ten times faster both ways helps later. Over the last 20 of 200 more cycles the mean growth is 0.00062 with that haste, and 9.2e-05 without. No other step was followed so long."}}, "rev-vdW-DF2, if every adsorbate crowds every other": {"50 to 100 °C": "no growth of Mo, with solid C favoured; the precursor by itself deposits more if its residues can form Mo2C", "125 °C": "no growth of Mo, with solid C favoured; the precursor by itself deposits more if its residues can form MoC", "150 to 250 °C": "no growth of Mo, with solid C favoured; the precursor by itself deposits more if its residues can form Mo2C", "275 °C": "no growth of Mo, with solid MoC favoured; the precursor by itself deposits more if its residues can form MoC", "300 to 425 °C": "self-limited growth, with solid MoC favoured; the precursor by itself deposits more if its residues can form MoC", "450 to 525 °C": "self-limited growth, with solid MoC favoured", "550 to 650 °C": "self-limited growth"}}, "one_simulated_cycle": {"about": "Cycle 3 of rev-vdW-DF2's simulation at 500 °C, on each nm². Only the largest amounts are given.", "doses": [{"dose": "Mo(N(CH3)2)4", "gases_given_off_less_taken_up": {"H2(g)": 1.6, "N2(g)": 0.38, "Mo(N(CH3)2)4(g)": -0.16, "CH3NCH2(g)": 0.089}, "left_after_its_purge": {"N*": 6.2, "C*": 5.7, "C2*": 2.1}}, {"dose": "N2H4", "gases_given_off_less_taken_up": {"H2(g)": 98000, "N2H4(g)": -49000, "N2(g)": 49000, "HCN(g)": 1.1}, "left_after_its_purge": {"C*": 8.2, "N*": 6.3, "C2*": 0.24, "CN*": 0.085}}]}, "simulated_window_up_to_400_°C": {"rev-vdW-DF2": "none", "r²SCAN+rVV10": "none", "optB88-vdW": "none", "RPBE": "none", "agreement": "No functional has one.", "rev-vdW-DF2, if every adsorbate crowds every other": "none"}}